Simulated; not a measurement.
{"material": "amorphous Ta₈₁Hf₁₁Ga₈ oxide", "family": "optical oxide films and glasses", "design": {"base": "Ta", "second": "Ga", "second_percent": 8, "third": "Hf", "third_percent": 11, "fourth": null, "fourth_percent": 0}, "nominal_atomic_percent": {"Ga": 2.38, "Hf": 3.27, "O": 70.28, "Ta": 24.07}, "method": "One cell of this glass, which learned potentials quenched from the melt and DFT then relaxed. One cell's values scatter about the glass's. Springs kept the hot anions from pairing. So fast a quench leaves more disorder than a real glass has, and the composition may really crystallise or unmix. VASP then calculated the cells in r²SCAN+rVV10 at one k-point, without spin. A cell counts as relaxed if no force is over 0.15 eV/Å. A learned potential proposes how the ions follow a strain or a field, and directions in which it slides are pinned. That can leave one cell's modulus a fifth too high. The moduli are Voigt's averages, an upper bound. Neighbours are counted within 1.32 times the cation's usual distance to its three nearest anions, and their means are over the cations. The mean bond length averages each kind of bond's median. The formation energy is from the elements' crystals and molecules, whose runs had their own cutoff and k-meshes, with no correction. The electrons' responses are plain r²SCAN's. The spectrum is of independent electrons on a finer mesh, with the empty bands raised by HSE06's shift. Tauc's line is fitted where α is 30,000 to 200,000 per cm, and no gap is given where it ends well below the cells' lowest transitions. The index is at 633 nm, from ε∞ in a finite field, with that spectrum's dispersion.", "check_against_measurements": {"summary": "Against measurements on dense films and bulk glasses of oxides and oxynitrides, this method's mean error, and its root-mean-square error in a change, were: density 1% low and 5% (45 cases); Young's modulus 18% low and 21% (29 cases); index 1% high and 3% (34 cases); dielectric constant κ 3% low and 37% (76 cases); Tauc gap 13% low and 23% (31 cases, and 1 with no value). Over amorphous materials of all sorts, they were 1% high and 2% for 50 bond lengths, and 1% high and 13% for 53 coordination numbers. No formation energy or thermal conductivity was compared.", "properties": {"density": {"bar": "met", "least_change_taken_as_resolved": "12%"}, "Young's modulus": {"bar": "missed, with an error in a change of 21% (23% among films), against a bar of 11% and 64% for predicting no change", "least_change_taken_as_resolved": "26%"}, "refractive index": {"bar": "missed, with an error in a change of 4.1% among films, against a bar of 3.5% and 19% for predicting no change", "least_change_taken_as_resolved": "7%"}, "dielectric constant κ": {"bar": "missed, with an error in a change of 37% (45% among films), against a bar of 15% and 90% for predicting no change", "least_change_taken_as_resolved": "57%"}, "Tauc gap": {"bar": "missed, with an error in a change of 23%, against a bar of 9% and 39% for predicting no change", "least_change_taken_as_resolved": "26%"}, "mean bond length": {"bar": "missed, with an error in a change of 2.7% among films, against a bar of 2% and 22% for predicting no change", "least_change_taken_as_resolved": "4%"}, "mean coordination number": {"bar": "missed, with an error in a change of 13% (15% among films), against a bar of 10% and 69% for predicting no change", "least_change_taken_as_resolved": "17%"}}}, "atoms_in_the_cell": {"Ga": 2, "Hf": 3, "O": 69, "Ta": 24}, "density_g_per_cm3": 7.575, "youngs_modulus_gpa": 92.848, "mean_coordination": 5.586, "mean_bond_length_angstrom": 1.967, "formation_energy_ev_per_atom": -3.022, "static_dielectric_constant": 16.916, "refractive_index": 2.08, "tauc_gap_ev": 4.552, "bulk_modulus_gpa": 80.595, "shear_modulus_gpa": 35.493, "electronic_dielectric_constant": 4.157, "hse06_gap_between_levels_at_gamma_ev": 4.518, "failures": [], "structure_from_the_learned_potential": {"cubic_cell_side_angstrom": 11.11, "positions_angstrom": {"Ga": [[0.573, 10.806, 8.343], [2.77, 1.73, 3.627]], "Hf": [[0.747, 3.181, 0.914], [4.452, 4.303, 7.891], [3.665, 7.367, 9.44]], "O": [[1.078, 5.275, 0.835], [9.844, 3.321, 0.74], [0.265, 6.243, 8.223], [7.597, 7.257, 0.553], [8.47, 8.343, 3.135], [9.045, 9.851, 0.919], [3.96, 9.221, 10.329], [0.955, 5.486, 5.064], [6.436, 10.052, 0.346], [7.52, 2.238, 4.116], [9.483, 3.745, 5.255], [2.115, 0.025, 3.678], [2.964, 5.495, 8.777], [7.389, 4.467, 10.8], [10.938, 9.181, 8.694], [2.752, 2.488, 1.959], [8.65, 1.276, 2.145], [8.63, 0.984, 6.112], [4.967, 2.838, 6.681], [4.108, 0.903, 11.097], [7.802, 2.001, 10.576], [4.728, 5.574, 3.437], [2.538, 2.942, 10.756], [5.811, 7.41, 8.918], [10.49, 1.037, 8.1], [11.039, 1.831, 5.419], [2.639, 3.075, 8.106], [1.733, 8.31, 4.304], [2.269, 2.946, 4.888], [7.955, 9.814, 5.365], [5.693, 7.963, 2.017], [4.928, 2.962, 9.732], [0.345, 3.478, 2.952], [5.81, 9.709, 7.369], [5.013, 6.564, 10.98], [1.86, 10.499, 7.098], [9.927, 10.82, 3.562], [6.671, 7.559, 6.173], [8.084, 4.326, 2.493], [4.588, 1.998, 3.777], [6.743, 1.339, 8.236], [8.537, 3.229, 8.028], [0.618, 9.246, 1.435], [1.648, 0.562, 9.574], [6.267, 4.828, 8.639], [0.366, 3.783, 9.877], [8.229, 7.048, 9.217], [0.261, 1.088, 1.115], [6.012, 2.626, 1.361], [6.208, 0.612, 5.52], [4.393, 7.994, 4.462], [3.915, 9.924, 2.187], [10.475, 7.247, 10.674], [6.502, 4.318, 5.145], [8.963, 7.671, 7.091], [11.063, 6.943, 2.548], [4.156, 4.73, 1.123], [2.775, 7.297, 1.853], [10.329, 8.442, 5.128], [4.098, 0.459, 8.293], [8.113, 9.851, 8.273], [7.168, 6.482, 4.192], [1.99, 7.49, 10.416], [3.929, 10.336, 5.346], [0.233, 3.735, 7.07], [4.463, 5.701, 6.443], [7.034, 10.47, 2.923], [9.481, 6.196, 4.607], [3.429, 8.331, 7.738]], "Ta": [[4.275, 2.942, 0.802], [6.841, 6.205, 10.322], [4.439, 6.554, 1.828], [8.176, 4.709, 4.278], [8.152, 2.796, 1.214], [5.324, 6.492, 4.994], [4.63, 10.285, 0.499], [0.543, 3.578, 4.769], [5.8, 2.42, 5.044], [7.173, 8.222, 7.873], [0.887, 7.107, 0.795], [8.451, 7.952, 5.026], [9.901, 2.26, 6.87], [7.206, 11.091, 7.087], [7.08, 3.019, 9.212], [8.163, 0.372, 3.975], [1.181, 4.51, 8.494], [0.241, 7.078, 4.331], [3.665, 10.094, 7.18], [10.569, 10.649, 1.75], [3.084, 1.671, 9.395], [7.496, 8.911, 1.642], [10.183, 7.533, 8.823], [3.08, 9.528, 3.864]]}}, "structure_relaxed_by_dft": {"cubic_cell_side_angstrom": 11.03, "positions_angstrom": {"Ga": [[0.601, 10.779, 8.461], [2.458, 1.599, 3.781]], "Hf": [[0.758, 3.171, 0.947], [4.43, 4.177, 7.76], [3.594, 7.286, 9.352]], "O": [[1.093, 5.218, 0.788], [9.801, 3.294, 0.692], [0.254, 6.113, 8.233], [7.412, 7.081, 0.633], [8.413, 8.263, 3.072], [9.04, 9.738, 0.833], [3.87, 9.052, 10.433], [0.968, 5.49, 5.201], [6.488, 9.906, 0.158], [7.46, 2.341, 3.964], [9.407, 3.72, 5.2], [1.78, 10.945, 3.741], [2.981, 5.405, 8.655], [7.368, 4.366, 10.666], [10.904, 9.128, 8.782], [2.353, 2.303, 2.094], [8.617, 1.235, 2.065], [8.587, 0.974, 5.893], [4.8, 2.782, 6.364], [4.225, 0.846, 0.19], [7.784, 1.919, 10.402], [4.477, 5.89, 3.514], [2.887, 2.972, 10.898], [5.775, 7.481, 8.959], [10.365, 0.989, 8.055], [11.004, 1.821, 5.325], [2.687, 2.972, 8.146], [1.853, 8.153, 4.285], [2.247, 2.993, 4.913], [7.843, 9.728, 5.238], [5.438, 8.141, 1.767], [5.066, 2.781, 9.243], [0.257, 3.606, 2.953], [5.767, 9.61, 7.151], [4.87, 6.249, 10.83], [1.845, 10.443, 7.172], [9.83, 10.727, 3.555], [6.774, 7.403, 6.205], [8.058, 4.359, 2.369], [4.388, 2.074, 3.396], [6.754, 1.387, 7.919], [8.524, 3.253, 7.859], [0.617, 9.118, 1.405], [1.705, 0.681, 9.618], [6.246, 4.843, 8.512], [0.536, 3.575, 9.852], [8.168, 7.028, 9.195], [0.229, 1.042, 1.055], [6.06, 2.552, 1.374], [6.179, 0.655, 5.201], [4.48, 8.26, 4.75], [3.889, 10.079, 2.369], [10.269, 7.15, 10.684], [6.342, 4.307, 4.949], [8.987, 7.711, 7.114], [0.012, 6.82, 2.561], [4.21, 4.542, 1.52], [2.721, 7.256, 1.704], [10.282, 8.411, 5.063], [4.154, 0.289, 8.447], [8.036, 9.901, 8.161], [7.071, 6.462, 4.103], [1.854, 7.408, 10.214], [3.775, 10.659, 5.358], [0.248, 3.64, 7.037], [4.463, 5.712, 6.434], [6.941, 10.367, 2.771], [9.407, 6.138, 4.574], [3.406, 8.267, 7.67]], "Ta": [[4.181, 2.717, 1.383], [6.749, 6.098, 10.207], [4.362, 6.525, 1.733], [8.09, 4.66, 4.166], [8.088, 2.773, 1.103], [5.286, 6.604, 5.046], [4.709, 10.052, 0.64], [0.49, 3.641, 4.767], [5.66, 2.449, 4.759], [7.168, 8.225, 7.872], [0.824, 7.058, 0.755], [8.423, 7.88, 4.963], [9.833, 2.195, 6.779], [7.144, 10.999, 6.839], [7.064, 2.987, 9.053], [8.071, 0.407, 3.829], [1.224, 4.4, 8.447], [0.308, 7.036, 4.335], [3.654, 10.053, 7.166], [10.524, 10.556, 1.759], [3.263, 1.656, 9.512], [7.506, 8.849, 1.53], [10.148, 7.469, 8.801], [3.073, 9.559, 3.967]]}}, "run_times": ["melt and quench on the learned potential PET-MAD-S 1.6 (with VASP's single points, to correct its pressure), 6 runs (97 to 101 atoms): 8,850 to 13,060 s each on 4 vCPUs (AMD EPYC).", "r²SCAN+rVV10 relaxation in VASP, 6 runs (97 to 101 atoms): 904 to 2,424 s each on 16 vCPUs (AMD EPYC, Intel Xeon).", "r²SCAN response to a field in VASP, 4 runs (97 to 101 atoms): 1,133 to 2,930 s each on 16 vCPUs (AMD EPYC, Intel Xeon).", "r²SCAN+rVV10 force constants in VASP, 4 runs (97 to 101 atoms): 835 to 2,163 s each on 16 vCPUs (AMD EPYC, Intel Xeon).", "r²SCAN+rVV10 elastic constants in VASP, 6 runs (97 to 101 atoms): 1,617 to 3,131 s each on 16 vCPUs (AMD EPYC, Intel Xeon).", "HSE06 levels in VASP, 4 runs (97 to 101 atoms): 256 to 445 s each on 16 vCPUs (AMD EPYC, Intel Xeon).", "r²SCAN optical spectrum in VASP, 4 runs (97 to 101 atoms): 502 to 1,113 s each on 16 vCPUs (AMD EPYC, Intel Xeon).", "r²SCAN response to a field in VASP (again, by damped steps, as the Born charges had missed their sum rule) (101 atoms): 4,214 s on 16 vCPUs (AMD EPYC)."]}